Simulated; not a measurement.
{"material": "amorphous In₂Si₂O₇ on GaSb", "family": "amorphous insulators on silicon, germanium and other cubic channels", "design": {"channel": "GaSb", "host": "Si", "guest": "In", "share": 0.5, "nitrogen": 0}, "what": "one periodic stack of amorphous In₂Si₂O₇ and GaSb(001), with two interfaces", "formula": "Ga48In32O124Sb40Si32", "method": "A stack is periodic, with two abrupt interfaces on GaSb(001), and has no native oxide, interlayer, hydrogen or fixed charge. Both of the channel's faces end in Ga. The insulator has just enough extra anions to take the electrons of the faces' cut bonds. The insulator was melted and quenched between the faces by the learned potential PET-MAD, with every mass set to 25 u, under restraints that keep the channel whole, its back bonds free of anions, the anions apart and the film unpolarised. Then r²SCAN relaxed it for up to about eight steps at one k-point, with the channel's inner planes held, and lined up the two sides by the potentials at their atoms. The insulator's edges are medians over 6 cells of the glass alone, which PET-MAD quenched and r²SCAN relaxed. They are from PBE0 with 1/ε∞ of exact exchange, in one snapshot of PET-MAD's zero-point and 300 K vibrations. The channel's edges are HSE06's at r²SCAN's lattice, with the valence edge raised as spin–orbit coupling raises r²SCAN's. The code is our DFT code, but for the channel's lattice and spin–orbit shift and the glass's ε∞, which are VASP's.", "check_against_measurements": {"summary": "This method failed its check, against internal photoemission from one group on 12 channels and photoemission from seven groups on silicon. Between channels, a change in the insulator's conduction edge over the channel's valence edge was 0.68 eV off (root mean square), where 0.5 was allowed and predicting no change gives 0.70. A change of insulator was 0.69 eV off for electrons, against 0.64, and 0.87 for holes, against 0.92. Without silica, both were about twice as far off as predicting no change. Against internal photoemission, the conduction edges of insulators other than silica lay 0.5 eV too low on silicon, on average, and 0.5 eV too high on germanium. Barriers for holes were 0.7 eV too high on average, and Al₂O₃'s and HfO₂'s on silicon 0.9 to 2.3 eV too high. Nine of the alloy channels weren't compared, SiGe among them. The channel's gap, which the barrier for electrons subtracts, is unchecked, as are the density, the permittivity and the bonds.", "properties": {}}, "caveats": ["The potential feels no long-range field, and it sets where the ions near the interface end up, and so the interface's dipole. Melting eight pairs again in r²SCAN moved their mean barriers by up to 0.7 eV, and the standard errors leave that out.", "A stack has a gap if r²SCAN gives it over 0.3 eV at its one k-point. The others are averaged in, and the mean is unsound if they are the majority.", "By our own rule, a cell is partly crystallised if its cations' strongest Bragg peak is over half a perfect crystal's. Glassy ones have 0.15 to 0.4 of it, and some lie between.", "The hybrid's gaps of these glasses can miss those of real films by about 2 eV either way. Silica's is 9.9 eV against a measured 8.9 (Afanas'ev and Stesmans, 2000)."], "this_stack": {"electron_barrier_ev": null, "hole_barrier_ev": null, "r2scan_gap_at_one_k_point_ev": 0.168}, "mean_of_all_stacks": {"electron_barrier_ev": null, "hole_barrier_ev": null, "percent_with_a_gap": 0.0}, "partly_crystallised": false, "strongest_bragg_peak_of_the_cations": 0.188, "mean_atom_of_the_channel_faces": {"bonds_to_insulator_anions": 2.188, "bonds_to_insulator_cations": 0.062, "bonds_along_the_face": 0.0, "share_with_under_four_bonds": 0.0}, "largest_force_left_ev_angstrom": 0.039, "quench_ps": 14.1, "structure_from_learned_potential": {"lattice_angstrom": [[12.272, 0.0, 0.0], [0.0, 12.272, 0.0], [0.0, 0.0, 35.119]], "sites_fractional": [["Ga", 0.0276, 0.0183, 0.4407], ["Ga", 0.2335, 0.2242, 0.4319], ["Ga", 0.0165, 0.5199, 0.4379], ["Ga", 0.2277, 0.6935, 0.444], ["Ga", 0.5241, 0.0558, 0.4418], ["Ga", 0.7475, 0.2156, 0.4357], ["Ga", 0.5398, 0.5282, 0.4362], ["Ga", 0.7487, 0.7361, 0.431], ["Sb", 0.1255, 0.3776, 0.3938], ["Sb", 0.381, 0.1254, 0.3901], ["Sb", 0.1352, 0.8643, 0.4001], ["Sb", 0.3795, 0.6211, 0.395], ["Sb", 0.6363, 0.3713, 0.3954], ["Sb", 0.882, 0.1088, 0.3914], ["Sb", 0.6177, 0.8827, 0.3983], ["Sb", 0.8847, 0.6238, 0.3894], ["Ga", 0.9999, 0.2486, 0.351], ["Ga", 0.2483, 0.9938, 0.3514], ["Ga", 0.0066, 0.7576, 0.3505], ["Ga", 0.2528, 0.4987, 0.3505], ["Ga", 0.5049, 0.2572, 0.3498], ["Ga", 0.746, 0.9935, 0.3507], ["Ga", 0.5003, 0.7548, 0.352], ["Ga", 0.7512, 0.4984, 0.3497], ["Sb", 0.125, 0.125, 0.3058], ["Sb", 0.375, 0.375, 0.3058], ["Sb", 0.125, 0.625, 0.3058], ["Sb", 0.375, 0.875, 0.3058], ["Sb", 0.625, 0.125, 0.3058], ["Sb", 0.875, 0.375, 0.3058], ["Sb", 0.625, 0.625, 0.3058], ["Sb", 0.875, 0.875, 0.3058], ["Ga", 0.0, 0.0, 0.2621], ["Ga", 0.25, 0.25, 0.2621], ["Ga", 0.0, 0.5, 0.2621], ["Ga", 0.25, 0.75, 0.2621], ["Ga", 0.5, 0.0, 0.2621], ["Ga", 0.75, 0.25, 0.2621], ["Ga", 0.5, 0.5, 0.2621], ["Ga", 0.75, 0.75, 0.2621], ["Sb", 0.125, 0.375, 0.2184], ["Sb", 0.375, 0.125, 0.2184], ["Sb", 0.125, 0.875, 0.2184], ["Sb", 0.375, 0.625, 0.2184], ["Sb", 0.625, 0.375, 0.2184], ["Sb", 0.875, 0.125, 0.2184], ["Sb", 0.625, 0.875, 0.2184], ["Sb", 0.875, 0.625, 0.2184], ["Ga", 0.0, 0.25, 0.1747], ["Ga", 0.25, 0.0, 0.1747], ["Ga", 0.0, 0.75, 0.1747], ["Ga", 0.25, 0.5, 0.1747], ["Ga", 0.5, 0.25, 0.1747], ["Ga", 0.75, 0.0, 0.1747], ["Ga", 0.5, 0.75, 0.1747], ["Ga", 0.75, 0.5, 0.1747], ["Sb", 0.125, 0.125, 0.131], ["Sb", 0.375, 0.375, 0.131], ["Sb", 0.125, 0.625, 0.131], ["Sb", 0.375, 0.875, 0.131], ["Sb", 0.625, 0.125, 0.131], ["Sb", 0.875, 0.375, 0.131], ["Sb", 0.625, 0.625, 0.131], ["Sb", 0.875, 0.875, 0.131], ["Ga", 0.0002, 0.001, 0.0847], ["Ga", 0.2471, 0.2509, 0.086], ["Ga", 0.9918, 0.513, 0.0877], ["Ga", 0.2492, 0.7504, 0.0834], ["Ga", 0.4914, 0.0047, 0.0856], ["Ga", 0.7454, 0.2556, 0.0871], ["Ga", 0.5, 0.5028, 0.088], ["Ga", 0.7449, 0.7568, 0.086], ["Sb", 0.1343, 0.3988, 0.0479], ["Sb", 0.3661, 0.1285, 0.04], ["Sb", 0.1181, 0.8757, 0.0379], ["Sb", 0.3869, 0.6257, 0.0431], ["Sb", 0.6217, 0.383, 0.0433], ["Sb", 0.8799, 0.1439, 0.0436], ["Sb", 0.6164, 0.8815, 0.0429], ["Sb", 0.8809, 0.6469, 0.0426], ["Ga", 0.9775, 0.3157, 0.0079], ["Ga", 0.2217, 0.0255, 0.9924], ["Ga", 0.0128, 0.7456, 0.984], ["Ga", 0.2894, 0.475, 0.9981], ["Ga", 0.4919, 0.2613, 0.9979], ["Ga", 0.7115, 0.0529, 0.0091], ["Ga", 0.4932, 0.7601, 0.9903], ["Ga", 0.7727, 0.498, 0.0053], ["O", 0.0978, 0.5109, 0.887], ["Si", 0.2705, 0.8362, 0.9482], ["Si", 0.1237, 0.3581, 0.6716], ["O", 0.5639, 0.9662, 0.5522], ["O", 0.8718, 0.4758, 0.6561], ["O", 0.5491, 0.9174, 0.7578], ["O", 0.5883, 0.7275, 0.5151], ["In", 0.1484, 0.6216, 0.6625], ["O", 0.0504, 0.344, 0.6347], ["In", 0.0493, 0.3541, 0.5757], ["Si", 0.314, 0.4216, 0.5774], ["O", 0.6077, 0.154, 0.9962], ["O", 0.9337, 0.5578, 0.823], ["O", 0.3602, 0.8285, 0.9816], ["O", 0.7144, 0.2399, 0.7722], ["In", 0.5057, 0.1124, 0.8546], ["Si", 0.5613, 0.1665, 0.6748], ["Si", 0.5798, 0.9403, 0.8016], ["O", 0.4942, 0.4999, 0.4834], ["O", 0.9737, 0.7535, 0.8845], ["O", 0.4971, 0.6843, 0.7972], ["O", 0.6142, 0.0451, 0.8952], ["O", 0.4294, 0.0732, 0.4828], ["O", 0.6674, 0.7102, 0.6749], ["O", 0.8497, 0.123, 0.8606], ["O", 0.249, 0.9055, 0.8589], ["O", 0.6272, 0.5, 0.6631], ["O", 0.3894, 0.4201, 0.5404], ["In", 0.8837, 0.3981, 0.8367], ["O", 0.2145, 0.2595, 0.6776], ["O", 0.9909, 0.2803, 0.8582], ["O", 0.4354, 0.9883, 0.614], ["In", 0.5549, 0.2539, 0.7646], ["Si", 0.5919, 0.7091, 0.8273], ["O", 0.2884, 0.6581, 0.5642], ["In", 0.1057, 0.5597, 0.8282], ["O", 0.4374, 0.1674, 0.652], ["Si", 0.4946, 0.4034, 0.5136], ["In", 0.2144, 0.124, 0.7134], ["O", 0.6485, 0.1212, 0.453], ["O", 0.212, 0.0311, 0.5432], ["O", 0.4444, 0.3899, 0.6989], ["O", 0.0649, 0.073, 0.8641], ["O", 0.2665, 0.5591, 0.9541], ["Si", 0.8727, 0.7853, 0.9125], ["O", 0.2563, 0.9682, 0.9414], ["O", 0.2359, 0.1771, 0.8274], ["Si", 0.6444, 0.5929, 0.6935], ["O", 0.8425, 0.0692, 0.6979], ["Si", 0.7441, 0.4243, 0.9235], ["O", 0.5086, 0.2636, 0.9449], ["O", 0.7502, 0.0393, 0.9586], ["Si", 0.9768, 0.8722, 0.7845], ["O", 0.8068, 0.8912, 0.8942], ["O", 0.7427, 0.5624, 0.7255], ["In", 0.6698, 0.9219, 0.9293], ["O", 0.209, 0.4635, 0.6698], ["O", 0.55, 0.4264, 0.7611], ["Si", 0.9015, 0.3471, 0.4949], ["In", 0.8856, 0.5747, 0.6099], ["In", 0.9901, 0.4677, 0.9342], ["O", 0.1143, 0.1417, 0.4472], ["O", 0.116, 0.402, 0.8064], ["O", 0.3631, 0.8465, 0.5464], ["O", 0.9753, 0.1678, 0.9222], ["O", 0.8179, 0.7216, 0.6183], ["O", 0.8051, 0.328, 0.7075], ["O", 0.8987, 0.807, 0.9563], ["In", 0.3838, 0.921, 0.7658], ["O", 0.7525, 0.4604, 0.5915], ["O", 0.8543, 0.4484, 0.8977], ["Si", 0.4656, 0.4823, 0.7296], ["O", 0.0203, 0.0103, 0.495], ["O", 0.0602, 0.3276, 0.9601], ["O", 0.7864, 0.7432, 0.4817], ["O", 0.6031, 0.3998, 0.5397], ["O", 0.0134, 0.3031, 0.5163], ["O", 0.7484, 0.3037, 0.9382], ["O", 0.3971, 0.5538, 0.8941], ["In", 0.7898, 0.9797, 0.8431], ["O", 0.2785, 0.8029, 0.7921], ["O", 0.8567, 0.2508, 0.4681], ["Si", 0.3083, 0.1782, 0.7893], ["O", 0.3462, 0.5148, 0.7484], ["Si", 0.7652, 0.018, 0.6652], ["O", 0.1609, 0.7132, 0.8466], ["O", 0.9267, 0.4569, 0.4715], ["O", 0.6274, 0.048, 0.67], ["O", 0.4362, 0.199, 0.8014], ["O", 0.2997, 0.7294, 0.4877], ["In", 0.3981, 0.0099, 0.5518], ["Si", 0.1919, 0.8324, 0.828], ["O", 0.5622, 0.6908, 0.8708], ["Si", 0.9406, 0.0771, 0.7297], ["O", 0.1442, 0.7925, 0.9525], ["O", 0.8113, 0.3673, 0.5277], ["O", 0.4955, 0.443, 0.8409], ["O", 0.7775, 0.8871, 0.668], ["O", 0.3745, 0.1297, 0.8912], ["Si", 0.8197, 0.2801, 0.7502], ["In", 0.1917, 0.419, 0.7535], ["O", 0.065, 0.9897, 0.5927], ["O", 0.4803, 0.689, 0.5997], ["O", 0.19, 0.451, 0.5635], ["O", 0.5266, 0.5955, 0.7176], ["O", 0.6513, 0.6233, 0.4521], ["In", 0.3391, 0.8083, 0.6923], ["O", 0.5216, 0.1729, 0.7176], ["O", 0.8922, 0.4227, 0.9859], ["O", 0.1738, 0.7337, 0.7085], ["Si", 0.3624, 0.6453, 0.6052], ["O", 0.0182, 0.6019, 0.7093], ["O", 0.3917, 0.1735, 0.5461], ["O", 0.1523, 0.6042, 0.7693], ["In", 0.0684, 0.9183, 0.5403], ["O", 0.4765, 0.6336, 0.9547], ["O", 0.0892, 0.8928, 0.8073], ["In", 0.905, 0.4738, 0.7131], ["O", 0.7316, 0.5668, 0.5245], ["O", 0.1255, 0.1313, 0.977], ["O", 0.6379, 0.8358, 0.8229], ["O", 0.1825, 0.2252, 0.9106], ["O", 0.6106, 0.7869, 0.9542], ["Si", 0.3957, 0.1925, 0.5012], ["O", 0.7218, 0.5241, 0.9546], ["O", 0.2966, 0.6991, 0.6415], ["Si", 0.6052, 0.3848, 0.8578], ["In", 0.1203, 0.6775, 0.9072], ["In", 0.354, 0.2726, 0.924], ["O", 0.48, 0.2891, 0.4898], ["O", 0.5895, 0.2588, 0.8662], ["O", 0.4615, 0.9721, 0.821], ["In", 0.8504, 0.6906, 0.842], ["Si", 0.3628, 0.6203, 0.9315], ["O", 0.2731, 0.2293, 0.4845], ["O", 0.7033, 0.639, 0.8143], ["O", 0.9344, 0.9747, 0.7601], ["Si", 0.6882, 0.664, 0.4973], ["O", 0.2921, 0.0635, 0.7644], ["In", 0.3579, 0.3408, 0.6554], ["O", 0.0538, 0.6469, 0.6168], ["O", 0.2648, 0.2624, 0.7563], ["O", 0.0584, 0.0786, 0.7108], ["Si", 0.9681, 0.1527, 0.8758], ["In", 0.2264, 0.0569, 0.8798], ["O", 0.3156, 0.3661, 0.8747], ["In", 0.1619, 0.311, 0.854], ["In", 0.1111, 0.6061, 0.5636], ["In", 0.5491, 0.798, 0.5642], ["O", 0.7865, 0.6867, 0.8998], ["O", 0.8762, 0.8462, 0.8145], ["O", 0.7087, 0.4084, 0.8291], ["Si", 0.2792, 0.7569, 0.5313], ["O", 0.6607, 0.0399, 0.8126], ["O", 0.6376, 0.4551, 0.8963], ["O", 0.9742, 0.5068, 0.5634], ["O", 0.3466, 0.3466, 0.9797], ["O", 0.2964, 0.5298, 0.8281], ["O", 0.1091, 0.1939, 0.5686], ["Si", 0.3768, 0.4743, 0.8588], ["O", 0.2514, 0.0945, 0.6162], ["O", 0.1424, 0.769, 0.537], ["In", 0.6503, 0.1722, 0.9347], ["O", 0.7765, 0.0592, 0.6215], ["O", 0.0635, 0.3779, 0.7136], ["O", 0.3565, 0.5131, 0.6089], ["O", 0.6271, 0.2545, 0.6508], ["In", 0.3393, 0.6439, 0.788], ["O", 0.0284, 0.6179, 0.9548], ["O", 0.3103, 0.0122, 0.6808], ["In", 0.6234, 0.01, 0.6042], ["In", 0.6271, 0.6418, 0.921], ["In", 0.115, 0.1652, 0.5075], ["Si", 0.3584, 0.0616, 0.6411], ["Si", 0.0863, 0.2069, 0.9429], ["Si", 0.1589, 0.0799, 0.5845], ["Si", 0.7292, 0.7847, 0.6431], ["O", 0.3106, 0.7392, 0.9168], ["In", 0.7329, 0.3809, 0.6493], ["O", 0.9155, 0.1889, 0.7535], ["Si", 0.7242, 0.4498, 0.5467], ["O", 0.314, 0.3129, 0.6021], ["O", 0.6431, 0.8414, 0.6132], ["O", 0.0008, 0.7637, 0.7588], ["O", 0.1165, 0.6087, 0.4592], ["In", 0.699, 0.5012, 0.7782], ["O", 0.8586, 0.3976, 0.7727], ["Si", 0.085, 0.681, 0.7382]]}, "structure_after_r2scan": {"lattice_angstrom": [[12.272, 0.0, 0.0], [0.0, 12.272, 0.0], [0.0, 0.0, 35.119]], "sites_fractional": [["Ga", 0.0262, 0.0171, 0.4377], ["Ga", 0.2347, 0.2224, 0.4308], ["Ga", 0.0147, 0.5199, 0.4394], ["Ga", 0.2285, 0.6878, 0.4451], ["Ga", 0.5266, 0.0536, 0.4414], ["Ga", 0.7484, 0.2136, 0.435], ["Ga", 0.5374, 0.5242, 0.4366], ["Ga", 0.7468, 0.7327, 0.4339], ["Sb", 0.125, 0.3776, 0.3949], ["Sb", 0.3834, 0.1249, 0.3897], ["Sb", 0.1372, 0.8616, 0.4001], ["Sb", 0.3796, 0.6192, 0.3954], ["Sb", 0.6377, 0.3711, 0.3957], ["Sb", 0.8812, 0.1076, 0.3895], ["Sb", 0.6187, 0.8795, 0.3998], ["Sb", 0.8839, 0.6254, 0.391], ["Ga", 0.0005, 0.2503, 0.3511], ["Ga", 0.2483, 0.9934, 0.3516], ["Ga", 0.0061, 0.7573, 0.3508], ["Ga", 0.2518, 0.4981, 0.3508], ["Ga", 0.5061, 0.259, 0.3499], ["Ga", 0.7432, 0.9906, 0.3505], ["Ga", 0.4995, 0.7545, 0.3525], ["Ga", 0.7522, 0.4996, 0.3503], ["Sb", 0.125, 0.125, 0.3058], ["Sb", 0.375, 0.375, 0.3058], ["Sb", 0.125, 0.625, 0.3058], ["Sb", 0.375, 0.875, 0.3058], ["Sb", 0.625, 0.125, 0.3058], ["Sb", 0.875, 0.375, 0.3058], ["Sb", 0.625, 0.625, 0.3058], ["Sb", 0.875, 0.875, 0.3058], ["Ga", 0.0, 0.0, 0.2621], ["Ga", 0.25, 0.25, 0.2621], ["Ga", 0.0, 0.5, 0.2621], ["Ga", 0.25, 0.75, 0.2621], ["Ga", 0.5, 0.0, 0.2621], ["Ga", 0.75, 0.25, 0.2621], ["Ga", 0.5, 0.5, 0.2621], ["Ga", 0.75, 0.75, 0.2621], ["Sb", 0.125, 0.375, 0.2184], ["Sb", 0.375, 0.125, 0.2184], ["Sb", 0.125, 0.875, 0.2184], ["Sb", 0.375, 0.625, 0.2184], ["Sb", 0.625, 0.375, 0.2184], ["Sb", 0.875, 0.125, 0.2184], ["Sb", 0.625, 0.875, 0.2184], ["Sb", 0.875, 0.625, 0.2184], ["Ga", 0.0, 0.25, 0.1747], ["Ga", 0.25, 0.0, 0.1747], ["Ga", 0.0, 0.75, 0.1747], ["Ga", 0.25, 0.5, 0.1747], ["Ga", 0.5, 0.25, 0.1747], ["Ga", 0.75, 0.0, 0.1747], ["Ga", 0.5, 0.75, 0.1747], ["Ga", 0.75, 0.5, 0.1747], ["Sb", 0.125, 0.125, 0.131], ["Sb", 0.375, 0.375, 0.131], ["Sb", 0.125, 0.625, 0.131], ["Sb", 0.375, 0.875, 0.131], ["Sb", 0.625, 0.125, 0.131], ["Sb", 0.875, 0.375, 0.131], ["Sb", 0.625, 0.625, 0.131], ["Sb", 0.875, 0.875, 0.131], ["Ga", 0.0007, 0.9995, 0.085], ["Ga", 0.2467, 0.2494, 0.0864], ["Ga", 0.992, 0.5118, 0.0879], ["Ga", 0.2489, 0.7496, 0.0842], ["Ga", 0.4909, 0.0037, 0.0856], ["Ga", 0.7459, 0.2533, 0.0873], ["Ga", 0.5024, 0.5, 0.0886], ["Ga", 0.743, 0.7581, 0.0863], ["Sb", 0.1275, 0.3906, 0.0472], ["Sb", 0.3601, 0.1221, 0.0395], ["Sb", 0.1133, 0.8663, 0.0381], ["Sb", 0.3804, 0.6157, 0.0436], ["Sb", 0.6157, 0.3739, 0.0429], ["Sb", 0.8748, 0.1358, 0.043], ["Sb", 0.6107, 0.8754, 0.042], ["Sb", 0.8732, 0.6393, 0.0426], ["Ga", 0.9711, 0.3029, 0.0081], ["Ga", 0.216, 0.0117, 0.9935], ["Ga", 0.0006, 0.7317, 0.9855], ["Ga", 0.2799, 0.4634, 0.999], ["Ga", 0.4846, 0.2531, 0.9972], ["Ga", 0.7047, 0.0477, 0.0095], ["Ga", 0.4813, 0.7435, 0.9913], ["Ga", 0.7666, 0.4868, 0.0062], ["O", 0.0861, 0.5024, 0.8893], ["Si", 0.2603, 0.8214, 0.9481], ["Si", 0.1164, 0.3413, 0.6714], ["O", 0.5651, 0.9501, 0.5501], ["O", 0.8652, 0.4552, 0.6558], ["O", 0.5395, 0.8919, 0.7582], ["O", 0.5794, 0.7057, 0.5183], ["In", 0.1347, 0.6038, 0.6637], ["O", 0.0455, 0.3277, 0.6338], ["In", 0.0494, 0.3415, 0.5749], ["Si", 0.3112, 0.4146, 0.5782], ["O", 0.598, 0.1441, 0.9956], ["O", 0.925, 0.5424, 0.8246], ["O", 0.3495, 0.8145, 0.9816], ["O", 0.7158, 0.2178, 0.7752], ["In", 0.4985, 0.0951, 0.8531], ["Si", 0.5567, 0.1505, 0.6739], ["Si", 0.564, 0.9212, 0.8018], ["O", 0.487, 0.4952, 0.4832], ["O", 0.9619, 0.7445, 0.8857], ["O", 0.4888, 0.6649, 0.7978], ["O", 0.6134, 0.0264, 0.8929], ["O", 0.4297, 0.0669, 0.4828], ["O", 0.654, 0.6993, 0.6763], ["O", 0.8478, 0.1012, 0.8593], ["O", 0.2274, 0.8838, 0.8621], ["O", 0.6229, 0.4873, 0.6627], ["O", 0.3877, 0.417, 0.5416], ["In", 0.868, 0.387, 0.8388], ["O", 0.2082, 0.243, 0.6769], ["O", 0.9748, 0.2737, 0.8622], ["O", 0.4386, 0.9802, 0.6109], ["In", 0.559, 0.2391, 0.7648], ["Si", 0.5819, 0.6919, 0.8284], ["O", 0.2816, 0.65, 0.5664], ["In", 0.0983, 0.5335, 0.8303], ["O", 0.4287, 0.15, 0.6541], ["Si", 0.4894, 0.3985, 0.5132], ["In", 0.2096, 0.1033, 0.7102], ["O", 0.6467, 0.1253, 0.4543], ["O", 0.2155, 0.0183, 0.5395], ["O", 0.4383, 0.3722, 0.6998], ["O", 0.0724, 0.091, 0.8591], ["O", 0.2534, 0.5527, 0.9571], ["Si", 0.8603, 0.771, 0.914], ["O", 0.2478, 0.9546, 0.9412], ["O", 0.246, 0.1452, 0.8246], ["Si", 0.6356, 0.5794, 0.6937], ["O", 0.8357, 0.0543, 0.6977], ["Si", 0.7328, 0.4097, 0.9246], ["O", 0.4996, 0.2528, 0.944], ["O", 0.7402, 0.03, 0.9586], ["Si", 0.9635, 0.8565, 0.7855], ["O", 0.7927, 0.8758, 0.8963], ["O", 0.734, 0.5489, 0.7256], ["In", 0.6595, 0.9084, 0.9325], ["O", 0.201, 0.4475, 0.6704], ["O", 0.544, 0.4114, 0.7618], ["Si", 0.9005, 0.3448, 0.494], ["In", 0.8797, 0.5567, 0.6098], ["In", 0.981, 0.4534, 0.9351], ["O", 0.1135, 0.1397, 0.4442], ["O", 0.1102, 0.3762, 0.8068], ["O", 0.3612, 0.8352, 0.5485], ["O", 0.9727, 0.1372, 0.922], ["O", 0.8073, 0.6994, 0.6214], ["O", 0.7928, 0.3108, 0.7089], ["O", 0.8858, 0.7939, 0.9578], ["In", 0.3728, 0.8944, 0.7635], ["O", 0.7477, 0.4438, 0.5909], ["O", 0.8419, 0.4364, 0.8988], ["Si", 0.4581, 0.4655, 0.7303], ["O", 0.018, 0.0082, 0.492], ["O", 0.0464, 0.307, 0.9591], ["O", 0.7782, 0.7401, 0.4854], ["O", 0.5989, 0.3924, 0.5387], ["O", 0.0109, 0.2987, 0.5158], ["O", 0.7405, 0.289, 0.9395], ["O", 0.3766, 0.5279, 0.8961], ["In", 0.7641, 0.9657, 0.847], ["O", 0.2662, 0.7843, 0.794], ["O", 0.863, 0.2518, 0.4646], ["Si", 0.3116, 0.157, 0.7856], ["O", 0.3387, 0.4972, 0.7491], ["Si", 0.7594, 0.0022, 0.6649], ["O", 0.1438, 0.6941, 0.8464], ["O", 0.9252, 0.46, 0.4741], ["O", 0.6223, 0.0323, 0.6688], ["O", 0.4379, 0.1801, 0.7987], ["O", 0.3004, 0.72, 0.4894], ["In", 0.4011, 0.9995, 0.5467], ["Si", 0.1767, 0.8132, 0.8289], ["O", 0.5501, 0.6657, 0.8712], ["Si", 0.9351, 0.0601, 0.729], ["O", 0.1334, 0.7809, 0.9528], ["O", 0.8059, 0.3552, 0.526], ["O", 0.4794, 0.4214, 0.8428], ["O", 0.7714, 0.8715, 0.6684], ["O", 0.3735, 0.112, 0.8921], ["Si", 0.8159, 0.2632, 0.7514], ["In", 0.1835, 0.3993, 0.7539], ["O", 0.0661, 0.9803, 0.588], ["O", 0.469, 0.6864, 0.6048], ["O", 0.187, 0.4433, 0.5646], ["O", 0.5179, 0.5785, 0.7175], ["O", 0.6506, 0.6164, 0.4535], ["In", 0.3151, 0.7976, 0.6918], ["O", 0.5281, 0.1597, 0.7173], ["O", 0.8864, 0.4122, 0.9872], ["O", 0.1586, 0.7165, 0.71], ["Si", 0.3524, 0.6371, 0.6077], ["O", 0.0044, 0.5843, 0.7103], ["O", 0.3904, 0.1647, 0.5457], ["O", 0.1396, 0.5818, 0.7698], ["In", 0.0691, 0.9111, 0.5351], ["O", 0.4648, 0.6168, 0.9544], ["O", 0.0765, 0.8778, 0.8081], ["In", 0.894, 0.4548, 0.7129], ["O", 0.7331, 0.5569, 0.5253], ["O", 0.1148, 0.1152, 0.9802], ["O", 0.6218, 0.8213, 0.826], ["O", 0.179, 0.1995, 0.9134], ["O", 0.5974, 0.7723, 0.955], ["Si", 0.3926, 0.1864, 0.501], ["O", 0.7099, 0.5087, 0.9558], ["O", 0.2825, 0.6879, 0.6439], ["Si", 0.5925, 0.3684, 0.8587], ["In", 0.1065, 0.666, 0.908], ["In", 0.3436, 0.2585, 0.924], ["O", 0.4743, 0.2846, 0.4896], ["O", 0.584, 0.2409, 0.8665], ["O", 0.4444, 0.9532, 0.82], ["In", 0.8444, 0.6786, 0.8429], ["Si", 0.35, 0.6045, 0.9319], ["O", 0.2705, 0.2221, 0.4842], ["O", 0.6964, 0.6279, 0.8149], ["O", 0.9276, 0.9568, 0.7587], ["Si", 0.684, 0.654, 0.499], ["O", 0.2966, 0.0464, 0.7585], ["In", 0.3519, 0.3261, 0.6558], ["O", 0.0455, 0.6312, 0.6169], ["O", 0.261, 0.2452, 0.7553], ["O", 0.0529, 0.0592, 0.7099], ["Si", 0.9604, 0.1419, 0.8756], ["In", 0.2263, 0.0368, 0.8819], ["O", 0.2951, 0.3426, 0.873], ["In", 0.1491, 0.2639, 0.8495], ["In", 0.1036, 0.5964, 0.5629], ["In", 0.5397, 0.7844, 0.5657], ["O", 0.7764, 0.6713, 0.901], ["O", 0.8625, 0.835, 0.8155], ["O", 0.6938, 0.3956, 0.8292], ["Si", 0.2764, 0.7468, 0.5327], ["O", 0.6416, 0.0244, 0.8126], ["O", 0.6256, 0.4366, 0.8974], ["O", 0.9697, 0.4931, 0.5635], ["O", 0.3386, 0.3371, 0.9793], ["O", 0.2844, 0.5133, 0.8286], ["O", 0.1153, 0.1847, 0.565], ["Si", 0.3591, 0.4518, 0.8597], ["O", 0.251, 0.0826, 0.6132], ["O", 0.1395, 0.7598, 0.5374], ["In", 0.6393, 0.1593, 0.9336], ["O", 0.7735, 0.0442, 0.6214], ["O", 0.0555, 0.3597, 0.7132], ["O", 0.35, 0.5048, 0.6108], ["O", 0.6181, 0.2387, 0.6482], ["In", 0.3297, 0.6265, 0.7887], ["O", 0.0142, 0.6058, 0.9556], ["O", 0.3014, 0.9867, 0.6756], ["In", 0.6224, 0.9971, 0.6021], ["In", 0.6167, 0.6265, 0.9221], ["In", 0.1106, 0.1619, 0.5041], ["Si", 0.3556, 0.0452, 0.6381], ["Si", 0.0787, 0.1853, 0.9441], ["Si", 0.1618, 0.0685, 0.5802], ["Si", 0.7201, 0.7694, 0.6441], ["O", 0.3003, 0.7239, 0.9167], ["In", 0.7239, 0.3653, 0.6479], ["O", 0.9136, 0.1733, 0.7526], ["Si", 0.721, 0.4382, 0.5458], ["O", 0.3124, 0.3039, 0.6019], ["O", 0.6399, 0.8288, 0.613], ["O", 0.9885, 0.7435, 0.7617], ["O", 0.1148, 0.608, 0.4613], ["In", 0.6909, 0.4909, 0.7788], ["O", 0.8512, 0.3823, 0.7734], ["Si", 0.0713, 0.6615, 0.74]]}, "definitions": "The barrier for holes is the channel's valence edge less the insulator's, and that for electrons is the insulator's conduction edge less the channel's. By our own rule, the glass's valence edge passes over one filled level for every 20 anions, which in oxides usually puts it 0.2 to 0.7 eV under the highest, and with nitrogen can put it further. Its conduction edge passes over up to as many empty levels that are spread over fewer than ten atoms.", "notes_on_the_results": {"why_null": "Most of this design's stacks have no gap, so charge can cross their interfaces and pin the line-up. The mean barriers are left null, as are those of each stack with no gap."}, "run_times": ["r²SCAN and HSE06 on the channel's crystal in our DFT code (8 atoms): 64 s on 16 vCPUs (AMD EPYC).", "melt, quench and vibrations of the glass with PET-MAD, 6 runs (121 atoms): 1,505 to 3,036 s each on 4 vCPUs (AMD EPYC, Intel Xeon).", "r²SCAN relaxation of the glass in our DFT code, 6 runs (121 atoms): 483 to 802 s each on 16 vCPUs (AMD EPYC, Intel Xeon).", "levels of the glass in our DFT code, once with HSE06 and twice with dielectric-dependent PBE0, 6 runs (121 atoms): 249 to 633 s each on 16 vCPUs (AMD EPYC, Intel Xeon).", "melt and quench of the insulator on the channel with PET-MAD, 10 runs (276 atoms): 669 to 1,914 s each on 16 vCPUs (AMD EPYC, Intel Xeon).", "r²SCAN relaxation of the stack in our DFT code, 10 runs (276 atoms): 491 to 1,558 s each on 16 vCPUs (AMD EPYC, Intel Xeon)."]}